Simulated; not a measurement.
{"formula": "Cr3Rh3S8", "space_group": "P-1", "property": "plasma frequency and Fermi velocity", "method": {"name": "r²SCAN", "program": "The DFT code and BoltzTraP2 26.3.1", "known_error": "In our tests on 28 metals, its plasma frequencies missed the measured ones by 13% in the median and were mostly too high, most of all in the magnets Fe and FeSn, at 1.7 and 2.6 times the measured."}, "notes": ["BoltzTraP2 interpolated the bands from 5705 irreducible k-points. The sums over the Fermi surface are at 300 K, without spin–orbit coupling. The plasma frequency is Drude's, unscreened. All electrons are taken to have one mean free path λ, which isn't calculated. Correlations that make electrons heavier are left out.", "These are the figures of the magnetic order that is given, and can change much with that order.", "The remaining notes are on the crystal's structure and ground state.", "Without a U, r²SCAN can turn an insulating sulfide or selenide with moments into a metal, as r²SCAN did GaV₄S₈ in our tests, though most such metals had no gap in HSE06 either.", "r²SCAN can give a metal moments that are too large, or that the real one lacks, and can choose the wrong order."], "values": {"plasma_frequency_eV": 1.46, "rms_fermi_velocity_1e5_m_per_s": 2.12, "resistivity_times_mean_free_path_1e-16_ohm_m2": 52.9, "lowest_plasma_frequency_eV": 0.98, "highest_plasma_frequency_eV": 1.86, "resistivity_times_mean_free_path_along_best_axis_1e-16_ohm_m2": 36.8, "resistivity_times_mean_free_path_along_worst_axis_1e-16_ohm_m2": 108}, "structure": {"cell": {"a": 6.064, "b": 6.431, "c": 6.871, "alpha": 105.16, "beta": 90.22, "gamma": 116.13}, "sites": [["Cr", "1a", 0, 0, 0], ["Cr", "2i", 0.2819, 0.5247, 0.6315], ["Rh", "1b", 0, 0, 0.5], ["Rh", "2i", 0.2813, 0.5281, 0.1377], ["S", "2i", 0.0249, 0.7328, 0.1818], ["S", "2i", 0.0244, 0.7349, 0.6852], ["S", "2i", 0.446, 0.244, 0.5574], ["S", "2i", 0.4525, 0.2519, 0.061]], "relaxed_in": "r²SCAN", "starting_structure": "a calculated one from the Materials Project"}, "ground_state": {"method": "r²SCAN", "program": "dft", "energy_above_hull_meV_per_atom": 58, "magnetic_order": "antiferromagnetic"}, "notes_on_the_results": {"notes": ["The plasma frequency is 1.86 eV at 13° from [111], 1.42 at 19° from [11−1] and 0.98 at 17° from [1−1−1], with a root mean square of 1.46. On their own k-mesh, these sums have 0.30 states per eV and atom at the Fermi level.", "The resistivity times λ is 36.8 × 10⁻¹⁶ Ω m² at 21° from the normal to the ab plane, 49.2 at 18° from [110] and 108 at 16° from [1−1−1], with a harmonic mean of 52.9."]}, "run_times": {"this_property": ["r²SCAN single point with band energies, 28 runs (28 atoms, 224 k-points, spin-polarised): from 67 s (bands at 86 k-points) to 5.3 min (bands at 380 k-points) on 16 vCPUs, summing to 81 min.", "BoltzTraP2, band interpolation and Boltzmann transport, 4 runs (28 atoms, 10 bands): from 2 s (86 irreducible k-points) to 14 s (1,938 irreducible k-points) on 4 vCPUs (Intel Xeon), summing to 22 s.", "BoltzTraP2, band interpolation and Boltzmann transport (28 atoms, 10 bands, 5,705 irreducible k-points): 61 s on 32 vCPUs (Intel Xeon).", "Together these used 22 vCPU-hours."]}}